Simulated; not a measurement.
{"formula": "TlCu4S3", "space_group": "P4/mmm", "property": "orbital make-up of the electronic states", "method": {"name": "r²SCAN, with Löwdin's projections of the states", "program": "our DFT code", "known_error": "In our tests on 61 crystals, our DFT code and VASP agreed within 0.05 eV on a centre and 1 point on a share nine times in ten, but another choice of orbitals often changes a share by 10 to 60% of itself, and typically moves a centre by 0.1 eV, or by 0.3 for an early metal's d and 0.7 for a metal's p."}, "notes": ["Our DFT code projects the states on free atoms' orbitals, made orthogonal by Löwdin's method, and our own script averages over energy, so counts and shares are approximate.", "A shell's centre is the mean energy of the middle 80% of its filled states, over all its element's atoms, and its marks are the means around their 10% and 90% points. Its count includes its share of the bonds, so a formally empty shell has one too.", "Energies are from the Fermi level, and states are counted down to −12 eV, or −17 for Tl 6s, Tl 6p and S 3p. A shell may have gaps between its marks, so its centre is a mean and needn't be a level. Weight in a distant band can pull a mark far out, and the centre too.", "Densities of states are of both spins, and are converged to about 5%, except beside narrow peaks and in dips. Those at the Fermi level are averaged over about 0.1 eV, so beside a steep edge they take in its tail.", "The rest of the states lies in shells that aren't named, such as most elements' outer s, or in no orbital, as between the atoms. Most metals' empty p shells aren't projected on, so their neighbours' counts and shares take in part of that weight.", "These states are calculated without spin–orbit coupling, which would split Tl 6p."], "structure": {"cell": {"a": 3.857, "c": 9.411}, "sites": [["Tl", "1a", 0, 0, 0], ["Cu", "4i", 0, 0.5, 0.3421], ["S", "1b", 0, 0, 0.5], ["S", "2h", 0.5, 0.5, 0.2107]], "relaxed_in": "r²SCAN", "starting_structure": "a calculated one from the Materials Project"}, "values": {"filled_shells": {"Tl 6s": {"electrons_per_atom": 1.9, "centre_eV": -5.08, "lower_mark_eV": -7.0, "upper_mark_eV": -2.8}, "Tl 6p": {"electrons_per_atom": 0.9, "centre_eV": null, "lower_mark_eV": null, "upper_mark_eV": -0.9}, "Cu 3d": {"electrons_per_atom": 9.7, "centre_eV": -2.42, "lower_mark_eV": -4.2, "upper_mark_eV": -1.0}, "S 3p": {"electrons_per_atom": 4.9, "centre_eV": -4.16, "lower_mark_eV": -6.6, "upper_mark_eV": -0.6}}, "states_at_the_fermi_level_per_eV_per_atom": 0.45, "mean_states_per_eV_per_atom_in_ranges_from_the_fermi_level": {"−1.5 to 0 eV": 0.87, "−0.3 to 0 eV": 0.68, "0 to 0.3 eV": 0.34, "0 to 1.5 eV": 0.083}, "shares_at_the_fermi_level_percent": {"S 3p": 49, "Cu 3d": 45, "Tl 6p": 1, "Tl 6s": 1, "the rest": 3}, "states_at_the_fermi_level_per_eV_per_atom_of_its_element": {"Tl 6s": 0.034, "Tl 6p": 0.037, "Cu 3d": 0.4, "S 3p": 0.59}}, "ground_state": {"method": "r²SCAN", "program": "our DFT code", "energy_above_hull_meV_per_atom": 6, "magnetic_order": "none"}, "notes_on_the_results": {"notes": ["Part of Tl 6p lies far down, among the s bands, which pull its lower mark down to −13.8 eV, and can pull its centre too, which comes out at −5.39 eV, so neither is given as a value.", "Within 1.5 eV of the Fermi level the density of states, per eV and atom and averaged over about 0.1 eV, is highest (1.31) at −1.25 eV. Unaveraged, it is under 0.002, as in a gap or a very light band, from about +0.43 to +1.53 eV."]}, "run_times": {"this_property": ["Our DFT code, r²SCAN single point with density of states (8 atoms, 324 k-points, 2,023-point k-mesh for the density of states): 30 s on 4 vCPUs (AMD EPYC)."]}}